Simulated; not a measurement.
{"title": "A matched pair for the selective deposition of Mo: MoCl₅, with PhPO₃H₂ as the inhibitor, on Mo(110) and on SiO₂", "precursor": "MoCl₅ [molybdenum pentachloride]", "inhibitor": "PhPO₃H₂ [phenylphosphonic acid]", "series": ["Selective deposition: MoCl₅ [molybdenum pentachloride], after each inhibitor, on two surfaces. The first is bare Mo(110), and the second is amorphous SiO₂ with 4.1 OH per nm²"], "method": "Plane-wave PAW DFT, on periodic slabs. Learned potentials quenched any glass and proposed the poses and paths, and r²SCAN+rVV10 refined the lowest, so it gives the structures, bond lengths and charges. The other functionals' energies are single points on those structures, with hybrids only where the slab has a gap. A lower pose or path may exist, and only a few sorts of first reaction were searched. On a layer those were up to three sorts at what is left of the surface, and one attack on the inhibitor.", "known_errors": "Such calculations failed our test of whether they predict a measured selectivity. A kinetic rule, which we fixed beforehand, turned their energies into a call of growth on one surface, on the other, or with no selectivity. It was right for 22 of 50 published cases (44%), where always saying “no selectivity” is right for 25. Of the 25 selective cases it got 6 and had 3 backwards, and it called 9 of the other 25 selective. Where all the functionals agreed it was right for 19 of 38. On 24 further cases it got 11, as does that same guess. This tests the slabs, the energies and that rule together, and says nothing of any one energy's accuracy. The simpler comparisons of rates that are given here weren't tested themselves, and neither they nor the methods' agreement should be read as a forecast of whether or where a film grows. Each surface is one small, ideal patch, which is taken to stay as it is. A rate is that of the most reactive site that was found, however scarce, so a face with few such sites can seem as reactive as one with many. Steps, grain boundaries, dirt, later reactions, the precursor's decomposition in the gas and the growth of nuclei are left out, so a ratio of first steps' rates isn't a film's selectivity. This method's transition states missed our check against measurements: r²SCAN+rVV10 put 18 of 19, mostly of small molecules on silicon and metals, lower against the gas than experiments do, and was off by 0.38 eV on average (76% of their mean size, or 3.7 decades in a rate at 250 °C), and rev-vdW-DF2 by 0.30 eV (59%). A second check judged r²SCAN+rVV10's mean errors by pass marks that we fixed beforehand. Its measurements are mostly of small molecules, and its desorptions mostly of weakly bound ones, near 200 K. The 55 free-energy barriers to desorption from metals were 22% off, mostly too high, which passes, but is no better than guessing one value for all (rev-vdW-DF2 was 30% off, mostly too low, and misses). Without Au and Ag r²SCAN+rVV10's error is 32%, which would miss. The 31 on bare oxides and graphite were 18% off, which passes (rev-vdW-DF2 was 29% off, and misses). The 20 prefactors of desorption were 1.5 decades off, mostly too high, which only just passes, but is no better than guessing one value for all. The 16 free-energy barriers to a first reaction on metals were 26% off, mostly too low, which misses (rev-vdW-DF2 was 26% off, mostly too low, and misses). The 14 free-energy barriers to a layer's decomposition on metals were 51% off, mostly too high, which misses, and is no better than guessing one value for all (rev-vdW-DF2 was 50% off, and misses). The worst was four times too high, in a perfect layer that left its fragments no free site, and 3 more layers gave no value. The 10 chances that a precursor reacts at a collision were 4.2 decades off, too high in 8, which misses, and is no better than guessing one value for all (rev-vdW-DF2 was 4.0 decades off, too high in 8, and misses). About half of those references are our estimates from the dose that saturates a face, whereas the calculation is for its best site. The 12 chances that H₂ or CH₄ reacts at a collision with a metal were 1.6 decades off, too high in 12, which passes (rev-vdW-DF2 was 1.0 decades off, too high in 10, and passes). The 43 full layers' densities were 27% off, which misses. On metals the outcome was right for 42 of 43 molecules that react on heating, and 18 of 27 that leave whole, which misses. Another 5 of its slowest cases hadn't ended. No rate was checked for a precursor of Mo, Ru or Hf, on a native oxide, or for any precursor on a layer. The SiO₂ slab isn't in its lowest form. The values here count from the slab as it was prepared, unless they say otherwise.", "definitions": "Energies are electronic ones, in eV, with no zero-point term. A binding energy, a top and a reaction energy count from the surface and the molecule apart, and are negative where they lie lower. A reaction's top is its highest saddle, or what stands in for one, and its products may lie higher still. Its barrier is that top above the whole molecule's bound state, as it's given. No barrier was searched between that state and the gas or a path's start, so the desorption barrier is taken as the binding's size. A reaction's values are those of the site where its path was followed, and its product may lie lower at another. A table of the fastest reaction's rates takes each method's own fastest at each temperature. But on a layer each reaction's way in from the gas was followed too, and gives the top where it's the harder step. A layer's loss counts from the intact layer, with any co-reactant apart. It's that of one of the better-held molecules, so a weaker one may go sooner, and the last ones later. A method that has no value for it is given r²SCAN+rVV10's in the fates. Those and the uptakes are a freshly dosed layer's, before any co-reactant. A star marks what is bound to the surface, and ·H a molecule or ligand that has taken up a hydrogen.", "rates": {"about": "Rates are by transition-state theory, from each named method's energies on r²SCAN+rVV10's structures, with a value for each temperature. The spread is the range of the methods' logarithms. rev-vdW-DF2 and optB88-vdW are close kin, so their agreement shows little. Gases are ideal, with their translation, rigid rotation, symmetry number and spin. Calculated vibrations are r²SCAN+rVV10's harmonic ones, of the whole molecule and of the surface's light atoms that it engages. A small imaginary one counts as real, and any under 50 cm⁻¹ is raised to that. Vibrations from the clean face are r²SCAN+rVV10's harmonic ones for the same sort of state without the inhibitor, so they leave out any entropy that crowding takes. Estimated vibrations come from a rule of ours, which turns a gas's rigid motions into soft vibrations and is fitted to calculated ones, so their prefactors are only typical ones. On 919 calculated states, most of them outside that fit, it misses the free energy's thermal part by 12% on average (about 13-fold in a rate at 280 °C), and by far more with bulky ligands, so it's shifted to match a like calculated state where there is one. Every site is taken to cover 0.2 nm², to match the calculated one, to ignore its neighbours and to trap each molecule that strikes it while it's empty. Desorption follows from that by detailed balance. “At once” marks a constant over kT/h, about 10¹³ s⁻¹, where this theory fails and no spread is given. A reaction's rate is how fast an unreacted site is converted for good, if that were its only reaction. A product can fall back until its by-product leaves, or until a further step uses it up, which is assumed to take a second. Only the time that a site spends unreacted is counted, so a rate can exceed that step's. A reaction with no barrier, whose product lies below the bound molecule, is taken straight from the gas, with no wait as that molecule, so its rate is an upper limit. A layer's group that leaves as a molecule counts as lost only once it's in the gas. An H atom that splits off an arriving molecule on a metal is assumed not to return. The rate includes the wait for a molecule, so it can't exceed the collisions, and methods that all reach that limit may still differ on the barrier. Tunnelling, other conformers and a weakly bound molecule's free gliding are left out, so the spread isn't the whole error. These are single steps on an ideal face, and not rates of growth.", "celsius": [250, 400, 550], "pressures_Pa": {"precursor": 10, "inhibitor": 100}}, "surfaces": {"Mo(110)": {"is": "bare Mo(110)", "work_function_eV": {"r²SCAN+rVV10": 4.74}}, "SiO₂": {"is": "amorphous SiO₂ with 4.1 OH per nm²", "note": "This is one patch of 1.5 nm² of one glass, whose sites differ from each other and from other patches'. It has strained small rings, and hollows about 5 Å deep.", "slab's_band_edges_from_the_vacuum_eV": {"r²SCAN+rVV10": {"highest_filled": -8.15, "lowest_empty": -1.93}, "HSE06-D3(BJ)": {"highest_filled": -9.09, "lowest_empty": -1.75}}}}, "precursor_on_the_clean_surfaces": {"Mo(110)": {"cell": "1.12 nm², 64 atoms before the gas, 3×3 k-points and 510 eV", "doubts": ["Some of these results are doubtful; see the notes after them."], "whole_molecule": {"held_by": "4 bonds between its Mo and the face's Mo and 8 bonds between its Cl and the face's Mo", "shortest_distances_Å": {"its Mo to the face's Mo": 2.58, "its Cl to the face's Mo": 2.41}, "its_most_stretched_bond": "Mo–Cl, by 16%", "bader_charge_of_the_bound_molecule_e": -1.8, "binding_energy_eV": {"r²SCAN+rVV10": -6.78, "rev-vdW-DF2": -6.31, "optB88-vdW": -6.23, "spread": "0.55 eV (8%)"}, "vibrations": "calculated", "desorption": {"log10_prefactor_per_second_at_400_C": 17.4, "log10_rate_constant_per_second": {"r²SCAN+rVV10": [-46.6, -32.3, -23.3], "rev-vdW-DF2": [-42.0, -28.8, -20.4], "optB88-vdW": [-41.3, -28.2, -19.9], "spread": [5.3, 4.1, 3.4]}}}, "fastest_reaction_by_r²SCAN+rVV10_at_400_C": {"equation": "MoCl₅ → MoCl₄* + Cl*", "doubts": ["Some of these results are doubtful; see the notes after them."], "sort": "scission of its Mo–Cl bond", "bader_charge_of_the_gas's_atoms_at_its_end_e": -2.19, "reaction_energy_eV": {"r²SCAN+rVV10": -7.56, "rev-vdW-DF2": -6.98, "optB88-vdW": -6.85, "spread": "0.71 eV (9%)"}, "vibrations": "calculated", "notes_on_the_results": {"doubts": ["No barrier was found on the path to its product, so its rate is an upper limit."]}}, "notes_on_the_results": {"doubts": ["The search for poses also met a reacted state (MoCl₅ → MoCl₃* + Cl* + Cl*) at about -7.7 eV in r²SCAN+rVV10, below the bound molecule and every product on the surface that is given. No path to it is given, so the molecule may be held more firmly than these values and rates suggest."]}}, "SiO₂": {"cell": "1.45 nm², 101 atoms before the gas, 1×1 k-points and 540 eV", "whole_molecule": {"held_by": "1 bond between its Mo and the face's O and 1 hydrogen bond between its Cl and the face's H", "shortest_distances_Å": {"its Mo to the face's O": 2.28, "its Cl to the face's H": 2.11}, "bader_charge_of_the_bound_molecule_e": -0.04, "binding_energy_eV": {"r²SCAN+rVV10": -1.08, "rev-vdW-DF2": -0.9, "optB88-vdW": -1.18, "HSE06-D3(BJ)": -1.15, "spread": "0.28 eV (26%)"}, "vibrations": "calculated", "desorption": {"log10_prefactor_per_second_at_400_C": 17.6, "log10_rate_constant_per_second": {"r²SCAN+rVV10": [8.3, 10.4, 11.7], "rev-vdW-DF2": [10.0, 11.7, 12.8], "optB88-vdW": [7.4, 9.7, 11.1], "HSE06-D3(BJ)": [7.6, 9.9, 11.3], "spread": [2.6, 2.0, 1.7]}}}, "fastest_reaction_by_r²SCAN+rVV10_at_400_C": {"equation": "O–H* + MoCl₅ → O–MoCl₄* + HCl", "doubts": ["Some of these results are doubtful; see the notes after them."], "sort": "exchange of its Cl with the face's O–H", "lengths_at_its_top_Å": {"O–H, parting": 1.83, "H–Cl, forming": 1.31, "Mo–O, forming": 1.96}, "reaction_energy_with_the_by_product_in_the_gas_eV": {"r²SCAN+rVV10": -0.2, "rev-vdW-DF2": -0.15, "optB88-vdW": -0.4, "HSE06-D3(BJ)": -0.35, "spread": "0.25 eV (125%)"}, "the_same_with_the_product_settled_to_a_lower_form_which_the_rates_do_not_use_eV": {"r²SCAN+rVV10": -0.67, "rev-vdW-DF2": -0.5, "optB88-vdW": -0.65, "HSE06-D3(BJ)": -0.72, "spread": "0.22 eV (33%)"}, "desorption_barrier_of_the_by_product_eV": {"r²SCAN+rVV10": 0.34, "rev-vdW-DF2": 0.31, "optB88-vdW": 0.4, "HSE06-D3(BJ)": 0.37, "spread": "0.09 eV (26%)"}, "vibrations": "calculated", "log10_prefactor_per_second_at_400_C": 13.3, "notes_on_the_results": {"doubts": ["Another proposed path, which might be lower, came to nothing in DFT."]}}, "other_reactions": [{"equation": "MoCl₅ → MoCl₄* + Cl*", "no_result": "DFT followed it, but its top, its product or its rate was unsound, so its values are left out. As calculated it wasn't clearly faster than those that are given, though it might be."}]}}, "inhibitor_on_the_clean_surfaces": {"Mo(110)": {"cell": "1.12 nm², 64 atoms before the gas, 3×3 k-points and 540 eV", "whole_molecule": {"held_by": "10 bonds between its C and the face's Mo, 2 bonds between its O and the face's Mo and 1 bond between its P and the face's Mo", "shortest_distances_Å": {"its C to the face's Mo": 2.18, "its O to the face's Mo": 2.19, "its P to the face's Mo": 3.09}, "its_most_stretched_bond": "C–C, by 6%", "bader_charge_of_the_bound_molecule_e": -1.41, "binding_energy_eV": {"r²SCAN+rVV10": -4.26, "rev-vdW-DF2": -3.79, "optB88-vdW": -3.56, "spread": "0.70 eV (16%)"}, "vibrations": "calculated", "desorption": {"log10_prefactor_per_second_at_400_C": 19.7, "log10_rate_constant_per_second": {"r²SCAN+rVV10": [-21.4, -12.2, -6.4], "rev-vdW-DF2": [-16.8, -8.6, -3.5], "optB88-vdW": [-14.6, -6.9, -2.1], "spread": [6.8, 5.3, 4.3]}}}, "fastest_reaction_by_r²SCAN+rVV10_at_400_C": {"equation": "PhPO₃H₂ → C₆H₆O₃P* + H*, by O–H scission", "sort": "scission of its O–H bond", "lengths_at_its_top_Å": {"O–H, parting": 1.18}, "bader_charge_of_the_gas's_atoms_at_its_end_e": -2.36, "reaction_energy_eV": {"r²SCAN+rVV10": -6.14, "rev-vdW-DF2": -5.56, "optB88-vdW": -5.36, "spread": "0.78 eV (13%)"}, "vibrations": "calculated"}, "other_reactions": [{"equation": "PhPO₃H₂ → C₆H₆O₃P* + H*, by C–H scission", "r²SCAN+rVV10": {"reaction_energy_eV": -4.39}}]}, "SiO₂": {"cell": "1.45 nm², 101 atoms before the gas, 1×1 k-points and 540 eV", "whole_molecule": {"held_by": "2 hydrogen bonds between its O and the face's H and 1 hydrogen bond between its H and the face's O", "shortest_distances_Å": {"its O to the face's H": 1.65, "its H to the face's O": 1.83}, "bader_charge_of_the_bound_molecule_e": 0.06, "binding_energy_eV": {"r²SCAN+rVV10": -1.68, "rev-vdW-DF2": -1.58, "optB88-vdW": -1.89, "HSE06-D3(BJ)": -1.85, "ωB97M-V": -1.7, "spread": "0.31 eV (18%)"}, "vibrations": "calculated", "desorption": {"log10_prefactor_per_second_at_400_C": 19.7, "log10_rate_constant_per_second": {"r²SCAN+rVV10": [4.5, 7.9, 10.0], "rev-vdW-DF2": [5.5, 8.7, 10.7], "optB88-vdW": [2.5, 6.3, 8.7], "HSE06-D3(BJ)": [2.9, 6.6, 9.0], "ωB97M-V": [4.3, 7.8, 9.9], "spread": [3.0, 2.4, 2.0]}}}, "fastest_reaction_by_r²SCAN+rVV10_at_400_C": {"equation": "OH* + PhPO₃H₂ → C₆H₆O₃P* + H₂O", "sort": "condensation of its O–H with the face's O–H group", "lengths_at_its_top_Å": {"O–H, parting": 1.24, "Si–O, parting": 1.81, "H–O, forming": 1.17, "Si–O, forming": 1.78}, "reaction_energy_with_the_by_product_in_the_gas_eV": {"r²SCAN+rVV10": -0.62, "rev-vdW-DF2": -0.54, "optB88-vdW": -0.76, "HSE06-D3(BJ)": -0.76, "ωB97M-V": -0.68, "spread": "0.22 eV (35%)"}, "desorption_barrier_of_the_by_product_eV": {"r²SCAN+rVV10": 0.7, "rev-vdW-DF2": 0.63, "optB88-vdW": 0.66, "HSE06-D3(BJ)": 0.65, "ωB97M-V": 0.66, "spread": "0.07 eV (10%)"}, "vibrations": "calculated", "log10_prefactor_per_second_at_400_C": 12.4}, "other_reactions": [{"equation": "PhPO₃H₂ → C₆H₆O₃P* + H*, by O–H scission, opening one of the face's Si–O bonds", "doubts": ["Some of these results are doubtful; see the notes after them."], "r²SCAN+rVV10": {"reaction_energy_eV": -1.33}, "notes_on_the_results": {"doubts": ["At 400 °C its product mostly falls back.", "Its reaction energy is that of a lower form of the product, to which no way was calculated."]}}]}}, "inhibitor_layers": {"Mo(110)": {"form": "a layer of PC₆H₆O₃ from PhPO₃H₂, held by C–Mo and O–Mo bonds (PhPO₃H₂ → PC₆H₆O₃* + ½ H₂)", "molecules_in_the_cell": 3, "molecules_per_nm2": 2.0, "height_Å": 4.6, "bonds_to_the_face": {"O–Mo": {"for_each_molecule": 2.7, "mean_Å": 2.24}, "P–Mo": {"for_each_molecule": 1.0, "mean_Å": 3.06}, "C–Mo": {"for_each_molecule": 10.0, "mean_Å": 2.45}}, "share_of_the_face_hidden_from_above": 0.89, "widest_opening_from_above_Å": 1.1, "widest_opening_with_one_missing_Å": 6.9, "energy_of_adding_the_first_eV": {"r²SCAN+rVV10": -5.24, "rev-vdW-DF2": -4.84, "optB88-vdW": -4.67, "spread": "0.57 eV (11%)"}}, "SiO₂": {"form": "a layer of PC₆H₆O₃ from PhPO₃H₂, held by O–Si bonds, in place of some of the face's OH (PhPO₃H₂ + OH* → PC₆H₆O₃* + H₂O)", "molecules_in_the_cell": 5, "molecules_per_nm2": 3.4, "height_Å": 4.3, "bonds_to_the_face": {"O–Si": {"for_each_molecule": 1.0, "mean_Å": 1.62}}, "hydrogen_bonds": {"the face's O–H to its O": {"for_each_molecule": 0.2, "mean_Å": 1.66}}, "share_of_the_face_hidden_from_above": 0.96, "widest_opening_from_above_Å": 1.3, "widest_opening_with_one_missing_Å": 2.3, "face's_protons_left_in_the_cell": {"O–H": 1}, "energy_of_adding_the_first_eV": {"r²SCAN+rVV10": -0.96, "rev-vdW-DF2": -0.91, "optB88-vdW": -1.02, "HSE06-D3(BJ)": -1.08, "ωB97M-V": -0.93, "spread": "0.17 eV (18%)"}, "loss_by_heat": {"equation": "C₆H₆O₃P* + H* → PhPO₃H₂", "doubts": ["Some of these results are doubtful; see the notes after them."], "vibrations": "estimated", "notes_on_the_results": {"doubts": ["Its saddle is very loose, or another motion's.", "The layer is crowded, in that its weakest molecule gains 0.4 eV less than a lone one in r²SCAN+rVV10. Any one molecule's loss can relieve that, so a fast loss may only thin the layer."]}}}}, "precursor_on_a_full_layer": {"Mo(110)": {"cell": "1.54 nm², with 136 atoms in the slab and its layer, 2×2 k-points and a cutoff of 540 eV", "doubts": ["Some of these results are doubtful; see the notes after them."], "not_searched": ["No further reaction was searched, since in the learned potential the precursor reacts freely with the face itself."], "whole_molecule": {"held_by": "the charge that it has traded with the surface, with hydrogen bonding of its Cl to an inhibitor's H", "shortest_distances_Å": {"its Cl to an inhibitor's H": 2.1}, "height_of_its_Mo_above_the_undisturbed_layer's_highest_heavy_atom_Å": 1.3, "bader_charge_of_the_bound_molecule_e": -0.9, "binding_energy_eV": {"r²SCAN+rVV10": -2.85, "rev-vdW-DF2": -2.3, "optB88-vdW": -2.57, "spread": "0.55 eV (19%)"}, "vibrations": "estimated", "desorption": {"log10_prefactor_per_second_at_400_C": 16.8, "log10_rate_constant_per_second": {"r²SCAN+rVV10": [-9.2, -3.4, 0.3], "rev-vdW-DF2": [-4.0, 0.7, 3.6], "optB88-vdW": [-6.5, -1.3, 2.0], "spread": [5.2, 4.1, 3.3]}}}, "fastest_reaction_by_r²SCAN+rVV10_at_400_C": {"doubts": ["Some of these results are doubtful; see the notes after them."], "sort": "scission of its Mo–Cl bond", "lengths_at_its_top_Å": {"Mo–Cl, parting": 2.64}, "reaction_energy_eV": {"r²SCAN+rVV10": -3.61, "rev-vdW-DF2": -3.12, "optB88-vdW": -3.35, "spread": "0.49 eV (14%)"}, "vibrations": "from the clean face and estimated", "log10_prefactor_per_second_at_400_C": 12.0, "notes_on_the_results": {"doubts": ["A constrained structure stands in for its transition state, so its rate is rough.", "Its top is a structure with its reacting bonds held near the proposed lengths, since DFT's own scan from there met no smooth crest (a tenth of such scans rose by over 0.2 eV and then fell).", "The search moved inhibitors by up to 2.6 Å across the face, and the energies include that. No barrier to those moves was calculated, so the layer may block more than this shows.", "Other bonds changed too, or an inhibitor was pushed up, and the energies include that."]}}, "note_on_the_rates": "They take the molecule to wait as the bound ion, whose coverage isn't known. An empty site's rate, which is an upper limit, has a log10 of 4.1 at 400 °C in r²SCAN+rVV10.", "notes_on_the_results": {"doubts": ["The bound precursor is partly or wholly an ion, with no bond to the face or the layer. Such ions repel, so this binding holds only for about one to a cell, and doesn't show that they would fill the sites. No hybrid checked that transfer of charge, which semilocal functionals tend to overstate."]}}, "SiO₂": {"cell": "1.45 nm², with 171 atoms in the slab and its layer, 1×1 k-points and a cutoff of 540 eV", "not_searched": ["The clean face's reaction MoCl₅ → MoCl₄* + Cl* wasn't searched here."], "whole_molecule": {"held_by": "no bond or hydrogen bond, going by distances", "shortest_distances_Å": {"its Cl to an inhibitor's H": 2.69}, "height_of_its_Mo_above_the_undisturbed_layer's_highest_heavy_atom_Å": 0.9, "bader_charge_of_the_bound_molecule_e": -0.04, "binding_energy_eV": {"r²SCAN+rVV10": -0.63, "rev-vdW-DF2": -0.54, "optB88-vdW": -0.8, "HSE06-D3(BJ)": -0.76, "spread": "0.26 eV (41%)"}, "vibrations": "estimated", "desorption": {"log10_prefactor_per_second_at_400_C": 16.5, "log10_rate_constant_per_second": {"r²SCAN+rVV10": [11.9, 12.9, "at once"], "rev-vdW-DF2": [12.7, "at once", "at once"], "optB88-vdW": [10.2, 11.6, 12.5], "HSE06-D3(BJ)": [10.6, 11.9, 12.8], "spread": [2.5, null, null]}}}}}, "precursor_on_a_layer_with_one_molecule_missing": {"Mo(110)": {"cell": "1.54 nm², with 120 atoms in the slab and its layer, 2×2 k-points and a cutoff of 540 eV", "not_searched": ["No further reaction was searched, since in the learned potential the precursor reacts freely with the face itself."], "whole_molecule": {"held_by": "bonding of its Mo to the face's Mo and bonding of its Cl to the face's Mo", "shortest_distances_Å": {"its Cl to the face's Mo": 2.49, "its Mo to the face's Mo": 2.57}, "height_of_its_Mo_above_the_undisturbed_layer's_highest_heavy_atom_Å": -2.1, "bader_charge_of_the_bound_molecule_e": -1.96, "binding_energy_eV": {"r²SCAN+rVV10": -7.26, "rev-vdW-DF2": -6.62, "optB88-vdW": -6.58, "spread": "0.68 eV (9%)"}, "vibrations": "estimated", "desorption": {"log10_prefactor_per_second_at_400_C": 18.1, "log10_rate_constant_per_second": {"r²SCAN+rVV10": [-50.5, -35.2, -25.5], "rev-vdW-DF2": [-44.4, -30.5, -21.6], "optB88-vdW": [-44.0, -30.2, -21.4], "spread": [6.5, 5.0, 4.1]}}}, "fastest_reaction_by_r²SCAN+rVV10_at_400_C": {"equation": "MoCl₅ → MoCl₄* + Cl*", "doubts": ["Some of these results are doubtful; see the notes after them."], "sort": "scission of its Mo–Cl bond", "reaction_energy_eV": {"r²SCAN+rVV10": -7.17, "rev-vdW-DF2": -6.55, "optB88-vdW": -6.51, "spread": "0.66 eV (9%)"}, "vibrations": "from the clean face and estimated", "notes_on_the_results": {"doubts": ["No barrier was found on the path to its product. By r²SCAN+rVV10 at 400 °C its product mostly falls back, so its rate rests on the assumed further step, and would be higher if that is quicker, as when its parts move apart on the metal or one of them desorbs.", "That nothing hinders its way from the gas is the learned potential's finding alone."]}}}, "SiO₂": {"cell": "1.45 nm², with 157 atoms in the slab and its layer, 1×1 k-points and a cutoff of 540 eV", "not_searched": ["The clean face's reaction MoCl₅ → MoCl₄* + Cl* wasn't searched here."], "whole_molecule": {"held_by": "bonding of its Mo to an inhibitor's O and hydrogen bonding of its Cl to the face's H", "shortest_distances_Å": {"its Cl to the face's H": 2.47, "its Mo to an inhibitor's O": 2.06}, "height_of_its_Mo_above_the_undisturbed_layer's_highest_heavy_atom_Å": -1.1, "bader_charge_of_the_bound_molecule_e": -0.15, "binding_energy_eV": {"r²SCAN+rVV10": -1.8, "rev-vdW-DF2": -1.55, "optB88-vdW": -1.89, "HSE06-D3(BJ)": -1.92, "spread": "0.37 eV (21%)"}, "vibrations": "estimated", "desorption": {"log10_prefactor_per_second_at_400_C": 17.6, "log10_rate_constant_per_second": {"r²SCAN+rVV10": [0.3, 4.2, 6.6], "rev-vdW-DF2": [2.8, 6.1, 8.2], "optB88-vdW": [-0.5, 3.5, 6.1], "HSE06-D3(BJ)": [-0.8, 3.3, 5.9], "spread": [3.6, 2.8, 2.3]}}}}}, "comparison": {"about": "These are calculated steps on ideal slabs, and no forecast of whether or where a film grows, even where the methods agree. A rule that we built on such steps called 22 of 50 published cases of selective deposition rightly (44%), where always saying “no selectivity” gets 25. What follows comes from the same states as the rates above. The precursor's uptake is how often an empty site gains it for at least a second. Where the bound molecule stays that long, every collision is assumed to count, less any that a calculated saddle before that state turns back. Otherwise it's the collisions times the chance of its likeliest reaction that leaves its central atom there. It has a range where a product can fall back or carry that atom off, or where the whole molecule, if it ignored its neighbours, would fill most sites but leaves within a second, as the further step that uses that state up takes a second or no time. Where r²SCAN+rVV10 has a by-product leave within that second, its calculated exit is the further step, and gives no range. By our own criterion the inhibitor stays where a lone molecule takes the layer's form within 100 s at 100 Pa, and then can't return to the gas within a second. A form that loses an H to a metal, or an acidic one to a bare metallic nitride's N or a metal's adsorbed O (whose hop to the metal is assumed), stays instead unless it's over 0.2 eV uphill in free energy, with that H adsorbed or gone as H₂ at 0.1 Pa, and always where we lack the H's energy. The layer is then taken to be complete, unless heat removes one of its molecules, or takes one over the top of a scission on a metal (other than a β hydrogen's), within a second, which may only thin it, and the precursor then has no rate. Nor has it where a form that wouldn't last crosses such a top, or loses one of two fragments other than H, sooner than it returns to the gas. Otherwise, where no form stays the surface is taken to be clean, though a few molecules may still break there, and where only another form does, whose layer wasn't calculated, the precursor has no rate. A layer is full by our own cut-off on what a further molecule gains, and a missing molecule's site is as it was before the inhibitor came. Further bonds, cross-links and reactions of a molecule's leftover ligands are left out, and only a few sorts of loss were searched. A form that has given off a by-product is assumed not to return, though on a hydroxylated oxide it might, by taking a neighbouring OH's proton.", "the_inhibitor's_fate": {"Mo(110)": {"note": "These leave out its decomposition, which has no calculated rate.", "r²SCAN+rVV10": ["stays unless it decomposes", "stays unless it decomposes", "stays unless it decomposes"], "rev-vdW-DF2": ["stays unless it decomposes", "stays unless it decomposes", "stays unless it decomposes"], "optB88-vdW": ["stays unless it decomposes", "stays unless it decomposes", "stays unless it decomposes"]}, "SiO₂": {"r²SCAN+rVV10": ["stays", "stays", "stays unless it decomposes"], "rev-vdW-DF2": ["stays", "stays unless it decomposes", "thins or decomposes"], "optB88-vdW": ["stays", "stays unless it decomposes", "stays unless it decomposes"], "HSE06-D3(BJ)": ["stays", "stays", "stays unless it decomposes"], "ωB97M-V": ["stays", "stays", "stays unless it decomposes"]}}, "log10_of_the_precursor's_uptake_on_Mo(110)_over_that_on_SiO₂": {"without the inhibitor": {"r²SCAN+rVV10": [1.0, 1.8, 2.2], "rev-vdW-DF2": [2.0, 2.5, 2.8], "optB88-vdW": [0.0, 0.4, 1.0], "spread": [2.0, 2.1, 1.8]}}, "at_400_C": {"the inhibitor": "By r²SCAN+rVV10, on Mo(110) the inhibitor stays unless it decomposes, and on SiO₂ it stays. On Mo(110) one more molecule would still lower the free energy, by about 0.6 eV, so a real layer may be denser, and may block better. On Mo(110) no rate is given for the layer's loss by heat or H₂. On SiO₂ no rate is given for the layer's loss by H₂. The film's own surface is like Mo(110), so in this model further doses of the inhibitor would fare on the film as they do there.", "without the inhibitor": "By r²SCAN+rVV10, on Mo(110) the precursor binds by 6.8 eV and stays, and is assumed to be taken up at every collision, which is an upper limit, as any barrier on its way in is left out. On SiO₂ the precursor is taken up by reacting (O–H* + MoCl₅ → O–MoCl₄* + HCl), at about 10^2 s⁻¹. On SiO₂ that reaction may have an easier way than the one that is given, so the rate may be too low. Its calculated uptake is at least tenfold faster on Mo(110) by r²SCAN+rVV10 and rev-vdW-DF2, but within tenfold on the two by optB88-vdW. It's over 1 s⁻¹ on both by all 3 methods."}}}